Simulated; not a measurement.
{"material": "amorphous Al₈₀Sc₂₀ oxynitride with 35% N", "nominal_atomic_percent": {"Al": 35.14, "N": 19.63, "O": 36.45, "Sc": 8.79}, "how_its_cells_were_made": "The learned potential PET-MAD-S 1.6 cooled 6 melts of about 99 atoms (starting temperature 3400 to 3900 K) at 75 to 86 K/ps, with its pressure corrected to DFT's, to 45% of their starting temperature, and then to 300 K in a few ps. VASP, in r²SCAN+rVV10 without spin, then relaxed each glass's atoms and volume at 0 K. Springs kept the hot anions from pairing. So fast a quench leaves more disorder than a real glass has, and the composition may really crystallise or unmix.", "cell": "Number 5 of 6. One cell's values scatter about the glass's.", "atoms_in_the_cell": {"Al": 35, "N": 19, "O": 36, "Sc": 8}, "structure": {"method": "A learned potential's quench, last relaxed in r²SCAN+rVV10 by our DFT code.", "cubic_cell_side_angstrom": 10.333, "positions_angstrom": {"Al": [[7.0, 4.64, 2.81], [1.84, 10.24, 6.67], [4.96, 2.83, 0.68], [2.81, 7.69, 5.57], [10.15, 9.86, 1.83], [7.59, 6.93, 4.9], [7.32, 1.49, 5.63], [3.33, 8.13, 8.61], [4.99, 7.62, 3.51], [2.66, 1.39, 2.27], [7.66, 7.78, 2.08], [7.15, 0.47, 1.32], [6.94, 5.28, 10.16], [4.23, 4.67, 3.53], [10.2, 8.17, 3.83], [1.69, 6.02, 3.57], [8.43, 2.04, 2.93], [1.35, 3.76, 2.49], [0.03, 7.54, 6.61], [9.73, 5.1, 8.56], [0.15, 7.94, 9.53], [9.63, 0.64, 5.14], [5.53, 0.22, 9.1], [7.49, 7.82, 8.01], [0.07, 2.08, 7.91], [2.84, 8.73, 2.66], [4.18, 0.19, 4.72], [1.86, 3.16, 9.98], [1.84, 5.03, 6.7], [5.11, 6.49, 6.26], [8.52, 10.16, 7.93], [1.59, 2.22, 5.19], [7.13, 4.56, 6.31], [4.24, 4.94, 8.76], [5.35, 2.17, 3.52]], "N": [[5.45, 3.68, 2.41], [8.75, 1.54, 8.58], [1.51, 2.23, 3.39], [4.14, 7.7, 1.82], [9.4, 7.15, 5.08], [7.57, 5.06, 4.58], [3.84, 7.49, 7.03], [8.99, 0.92, 1.55], [1.88, 6.15, 5.29], [6.19, 1.39, 0.08], [0.54, 1.13, 6.41], [4.84, 6.12, 4.48], [2.72, 5.01, 2.47], [3.14, 2.09, 0.63], [8.74, 2.17, 4.68], [3.71, 8.82, 4.32], [5.59, 4.09, 9.74], [9.34, 8.39, 8.01], [7.35, 6.03, 1.54]], "O": [[0.55, 3.62, 0.9], [6.79, 7.26, 6.45], [6.8, 7.94, 3.63], [0.19, 9.44, 0.13], [0.61, 6.1, 7.56], [3.23, 4.14, 7.41], [4.13, 0.93, 3.1], [4.26, 6.63, 9.51], [5.64, 1.12, 5.15], [1.93, 10.08, 1.9], [10.19, 9.92, 3.81], [0.16, 5.08, 3.13], [4.37, 9.33, 9.64], [1.31, 8.7, 5.99], [8.22, 0.04, 6.16], [5.13, 1.49, 7.99], [1.01, 1.58, 9.44], [6.92, 9.06, 1.13], [8.35, 3.6, 2.09], [1.42, 7.67, 3.0], [6.89, 9.5, 8.44], [6.79, 1.29, 2.86], [8.42, 4.25, 9.77], [9.35, 8.18, 2.24], [0.48, 3.69, 8.58], [2.4, 9.74, 8.21], [8.67, 4.92, 7.1], [5.57, 4.97, 7.1], [6.8, 2.85, 6.64], [6.93, 6.82, 9.29], [9.95, 6.29, 10.01], [4.25, 3.25, 4.66], [2.78, 4.66, 9.84], [0.95, 3.72, 5.86], [3.0, 1.02, 5.78], [1.95, 7.73, 9.75]], "Sc": [[9.39, 5.22, 1.3], [4.6, 2.81, 6.56], [9.41, 2.31, 0.11], [9.67, 4.85, 5.09], [5.47, 7.89, 0.24], [2.1, 0.03, 10.07], [2.86, 6.28, 0.68], [6.83, 2.62, 8.79]]}}, "density": {"method": "The volume that VASP's r²SCAN+rVV10 gave after the learned potential's quench.", "known_error": "It was 4% from the measured density (root mean square) in 45 oxide glasses and dense films.", "g_per_cm3": 3.23}, "thermal_conductivity": {"method": "Calculated by the harmonic theory of Allen and Feldman, in r²SCAN+rVV10 without spin, by our plane-wave PAW DFT code. That relaxed the cell's atoms again at its volume, to 0.003 eV/Å, and found its force constants by perturbation theory, at 500 eV and Γ. They were interpolated to 4×4×4 wavevectors, with the long-ranged forces of the Born charges. A mode's diffusivity sums its couplings to the others by the heat flux, and we gave that sum's delta function a Gaussian's standard deviation of 1.5 meV, which is four spacings of the lower half of the modes. The modes have Bose–Einstein statistics, and the structure is frozen at every temperature. Anharmonicity, the long free paths of sound waves, any electrons' heat and a film's interfaces are left out.", "known_error": "It usually reads low, and it failed its check on films. For about 55 bulk oxide glasses at room temperature, it gave a median 0.8 of the measured value, and 0.65 to 1.1 for eight in ten. About a quarter of those were measured as diffusivities, which we multiplied by our own heat capacities. For 19 oxide and nitride films the median was 0.8 too, but that range was 0.5 to 1.6, and it predicted the changes between one laboratory's films no better than assuming none. In–Zn and In–Ga–Zn oxides read 0.45 to 0.75, and no oxide of Hf or Zr could be checked. Other temperatures are nearly unchecked, and the cold values can be much lower still, as Si₃N₄'s was at 100 K.", "cautions": ["Some of these results are doubtful; see the notes after them."], "at_300_k_w_per_m_k": 1.47, "along_x_y_and_z_at_300_k_w_per_m_k": [1.42, 1.51, 1.49], "by_temperature_w_per_m_k": {"100 K": 0.577, "150 K": 0.909, "200 K": 1.16, "250 K": 1.34, "300 K": 1.47, "400 K": 1.64, "500 K": 1.74, "600 K": 1.8}, "notes_on_the_results": {"cautions": ["In this cell, halving or doubling the Gaussian changes the value at 100 K by 11%."]}}, "dielectric_response": {"method": "Perturbation theory in r²SCAN+rVV10 by our DFT code, on a shifted 2×2×2 mesh, with the ions' part from the harmonic modes at Γ. One soft mode can dominate that part in a cell.", "known_error": "These weren't themselves checked against measurements. In 356 oxide cells both constants were a median 2% above those of a method in VASP, whose static constant erred by about 25% against measured oxides. That one was 1.6 to 1.8 times too high for five of nine films with much La or Zr, and only 0.4 to 0.6 of the four highest measured constants, those of Nb₂O₅, SrTa₂O₆, LaLuO₃ and a bismuth borate.", "electronic_dielectric_constant": 3.73, "static_dielectric_constant": 13.3, "mean_born_charges_e": {"Al": 2.69, "N": -2.4, "O": -2.12, "Sc": 3.5}}, "run_times": ["r²SCAN+rVV10 relaxation, perturbation theory with a field and Allen–Feldman sums in our DFT code (98 atoms): 375 s on 16 vCPUs (AMD EPYC)."]}